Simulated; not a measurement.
{"formula": "SrIr2P2", "space_group": "P3_221", "property": "relaxed structure and formation energy", "method": {"name": "r²SCAN", "program": "our DFT code", "known_error": "On compounds other than oxides and halides in our tests, it missed measured formation enthalpies by 0.06 eV per atom and volumes by 1.6% on average. Its competing phases and elements may have used one too. Put on one zero, their energies agreed within 0.13 meV per atom in nine of ten, but about one magnetic run in fifty ended in another state."}, "notes": ["A learned potential took the relaxation's first steps, and DFT finished it. No distortion of lower symmetry was looked for, except any that an order of spins or orbitals brings, so the crystal may be unstable against one.", "The values with spin–orbit coupling rest on a further run, with no atom moved. All the others leave it out. In our tests on six compounds, our DFT code and VASP differed by 0.01 eV per atom on average in the coupling's effect on the formation energy.", "The hull is built from a list of measured and predicted phases of these elements, in the same method. Most of those were relaxed by a learned potential and then loosely by DFT, which in a few left the potential's cell as it was.", "In our tests the cohesive energies of 22 transition metals missed by 0.4 eV per atom on average, and a compound carries its elements' errors in proportion.", "A label such as Ir1 counts that element's sites, in the structure's order.", "The formation energy is relative to fcc Sr (ferromagnetic in r²SCAN, unlike the real metal; the moments lower that metal by about 8 meV per Sr atom), fcc Ir and black P (measured enthalpies usually start from red P or else from white P, which lies higher).", "Its two gaps alone don't show whether spin–orbit coupling has inverted the bands.", "With spin–orbit coupling a gap in r²SCAN is usually too narrow, unless the bands are inverted, so it needn't be nearer the real one than the gap without."], "caution": "Some of these results are doubtful; see the notes after them.", "values": {"formation_energy_eV_per_atom": -1.037, "energy_above_hull_meV_per_atom": 0, "cohesive_energy_eV_per_atom": 5.6, "band_gap_eV": 0.38, "gap_is_direct": true, "least_direct_gap_eV": 0.38, "density_g_per_cm3": 9.54, "volume_Å3_per_atom": 18.59, "magnetic_order": "none", "formation_energy_with_spin_orbit_eV_per_atom": -1.016, "band_gap_with_spin_orbit_eV": 0.28, "least_direct_gap_with_spin_orbit_eV": 0.31, "dimensions_of_bonding": 3, "is_polar": false, "nearest_neighbours_Å": {"Ir–P": 2.27, "Sr–P": 3.08}, "neighbours": {"Sr": "6 P (2 at 3.08, 2 at 3.11 and 2 at 3.16 Å) and 1 Ir at 3.17 Å", "Ir1": "4 P (2 at 2.32 and 2 at 2.41 Å) and 2 Ir at 2.81 Å [IrP₄, with angles of 81, 119, 125 and 131°]", "Ir2": "4 P (2 at 2.27 and 2 at 2.32 Å) [IrP₄, with angles of 83, 93, 116 and 126°]", "P": "4 Ir (1 at 2.27, 2 at 2.32 and 1 at 2.41 Å) and 3 Sr (1 at 3.08, 1 at 3.11 and 1 at 3.16 Å)"}, "lowest_mixture_of_other_formulas": [{"formula": "SrIrP", "space_group": "P2_13", "share_of_atoms": 0.6, "formation_energy_eV_per_atom": -1.127, "structure_is_from": "the Materials Project"}, {"formula": "IrP2", "space_group": "P2_1/c", "share_of_atoms": 0.2, "formation_energy_eV_per_atom": -0.829, "structure_is_from": "the Materials Project"}, {"formula": "Ir2P", "space_group": "Fm-3m", "share_of_atoms": 0.2, "formation_energy_eV_per_atom": -0.475, "structure_is_from": "the Materials Project"}], "energy_above_that_mixture_meV_per_atom": -100}, "structure": {"cell": {"a": 6.729, "c": 7.11}, "sites": [["Sr", "3a", 0.3997, 0, "2/3"], ["Ir", "3a", 0.8707, 0, "2/3"], ["Ir", "3b", 0.4902, 0, "1/6"], ["P", "6c", 0.1232, 0.7839, 0.0422]], "relaxed_in": "r²SCAN", "before_relaxation": {"source": "a calculated one from the Materials Project", "space_group": "P3_221", "cell": {"a": 6.74, "c": 7.119}, "sites": [["Sr", "3a", 0.3997, 0, "2/3"], ["Ir", "3a", 0.8705, 0, "2/3"], ["Ir", "3b", 0.4902, 0, "1/6"], ["P", "6c", 0.1231, 0.7838, 0.0423]]}}, "notes_on_the_results": {"notes": ["With a gap as narrow as this crystal's, r²SCAN can put the wrong valley lowest, as it does in Ge.", "Through its 6 P, Sr shares edges with 2 Sr and 8 Ir, and corners with 8 Sr (Sr–P–Sr 87 to 143°) and 8 Ir. Through its 4 P, Ir1 shares edges with 4 Sr and 4 Ir, and corners with 4 Sr and 4 Ir (Ir–P–Ir 127 to 139°). Through its 4 P, Ir2 shares edges with 4 Sr and 2 Ir, and corners with 4 Sr and 8 Ir (Ir–P–Ir 127 to 139°).", "Learned potentials relaxed some other structures of this formula and put them higher, and DFT didn't calculate them. The nearest is in space group I4/mmm, and is estimated to lie about 100 meV per atom higher.", "The relaxed crystal is itself among the listed phases, one from the Materials Project, and the Materials Project or the COD lists a sample in its space group.", "No moments survive from a start with parallel spins.", "The band gap is direct, at a point near k = (0.25, 0, 0.1). Here k is in the reciprocal axes of the conventional cell.", "In r²SCAN, a gap as narrow as this crystal's is often half the real one, or less."]}, "run_times": {"relaxation_and_ground_state": ["Our DFT code, r²SCAN single point, 3 runs (15 atoms): from 11 s (4×4×4 k-mesh) to 17 s (144 k-points) on 4 vCPUs (Intel Xeon), summing to 44 s.", "Our DFT code, r²SCAN relaxation (15 atoms, 100 k-points, 5 steps): 8 s on 16 vCPUs (AMD EPYC).", "Our DFT code, r²SCAN single point with band energies, 2 runs (15 atoms, 5×5×5 k-mesh): 15 s (bands at 11 k-points) and 37 s (bands at 75 k-points) on 4 vCPUs (AMD EPYC 9R45).", "Our DFT code, r²SCAN single point with band energies (15 atoms, 5×5×5 k-mesh, bands at 35 k-points): 13 s on 16 vCPUs (AMD EPYC).", "Our DFT code, r²SCAN+SOC single point with band energies (15 atoms, 4×4×4 k-mesh, bands at 10 k-points): 4 s on one H100 GPU.", "Our DFT code, r²SCAN+SOC single point with band energies (15 atoms, 4×4×4 k-mesh, with a search for the band edges over many further k-points): 23 s on 16 vCPUs (AMD EPYC).", "Together these used 18 vCPU-minutes and 4 s of an H100."]}}